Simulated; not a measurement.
{"formula": "Ba(AsF6)F", "space_group": "P-1", "property": "Seebeck coefficient against doping and temperature", "of": {"carriers": "electrons"}, "method": {"name": "Boltzmann equation at a constant relaxation time, on HSE06's bands with spin–orbit coupling, as our own script fitted them to its levels and r²SCAN's", "program": "The DFT code and BoltzTraP2 26.3.1", "known_error": "In our only tests with gaps over 1 eV in r²SCAN, on three oxides and TiCoSb, whose gaps reach 2.2 eV, it fell short of all 14 measured coefficients, typically by a third."}, "notes": ["BoltzTraP2 interpolated the bands from 257 k-points that symmetry leaves distinct, and misses further points near the edges by about 1 meV.", "Each mass is that of one parabolic band with as many electrons and the same conductivity or Seebeck coefficient.", "The values without an axis are for grains of all orientations side by side. In so low a symmetry the axes are the conductivity's principal ones, which are found anew at each doping and temperature.", "While one sign of carrier conducts, the coefficient depends on how the relaxation time changes with energy, and not on its length. The second set of values has scattering in proportion to the density of states, which in doped crystals missed measurements by more, nearly always falling short, and sometimes had the wrong sign.", "The highest power factor is sought among the dopings of 10¹⁷ to 10²¹ per cm³ that give the coefficient the carriers' own sign, and leave the Fermi level within 0.5 eV of the gap.", "Doping only moves the Fermi level in the static crystal's bands, which is crude at 10²¹ per cm³. Phonon drag and polarons are left out, and whether the crystal can be so doped or so heated isn't calculated.", "The remaining notes are on the crystal's structure and ground state.", "The gap of a halide in r²SCAN is typically 25 to 35% too narrow, by our tests."], "values": {"net_doping_per_cm3": [1e+18, 1e+19, 1e+20, 1e+21], "seebeck_coefficient_microvolt_per_K": {"300 K": [-479, -284, -114, -28], "600 K": [-571, -374, -187, -53], "900 K": [-624, -427, -234, -74]}, "seebeck_coefficient_with_scattering_by_density_of_states_microvolt_per_K": {"300 K": [-426, -234, -76, -1], "600 K": [-515, -319, -135, -7], "900 K": [-566, -368, -177, -19]}, "seebeck_coefficient_by_axis_microvolt_per_K": {"best conducting": {"300 K": [-480, -285, -115, -28], "600 K": [-572, -375, -188, -54], "900 K": [-625, -427, -235, -73]}, "second": {"300 K": [-480, -285, -115, -30], "600 K": [-573, -376, -189, -59], "900 K": [-628, -431, -239, -84]}, "third": {"300 K": [-478, -283, -112, -24], "600 K": [-568, -371, -183, -42], "900 K": [-619, -421, -228, -61]}}, "conductivity_over_relaxation_time_1e18_per_ohm_m_s": {"300 K": [0.03, 0.3, 2.9, 21], "600 K": [0.028, 0.28, 2.7, 19], "900 K": [0.025, 0.25, 2.4, 18]}, "conductivity_over_relaxation_time_by_axis_1e18_per_ohm_m_s": {"best conducting": {"300 K": [0.037, 0.37, 3.5, 26], "600 K": [0.034, 0.34, 3.3, 24], "900 K": [0.031, 0.31, 3.0, 22]}, "second": {"300 K": [0.029, 0.29, 2.8, 21], "600 K": [0.027, 0.27, 2.6, 20], "900 K": [0.025, 0.25, 2.4, 18]}, "third": {"300 K": [0.025, 0.24, 2.3, 15], "600 K": [0.022, 0.22, 2.1, 14], "900 K": [0.02, 0.2, 1.9, 12]}}, "fermi_level_above_the_conduction_band_bottom_eV": {"300 K": [-0.08, -0.02, 0.08, 0.33], "600 K": [-0.22, -0.09, 0.05, 0.32], "900 K": [-0.38, -0.2, 0.0, 0.3]}, "conductivity_mass_in_electron_masses": {"300 K": [0.93, 0.93, 0.98, 1.4], "600 K": [1.0, 1.0, 1.0, 1.5], "900 K": [1.1, 1.1, 1.2, 1.6]}, "seebeck_mass_in_electron_masses": {"300 K": [0.9, 0.9, 0.91, 0.93], "600 K": [0.91, 0.92, 0.92, 0.89], "900 K": [0.92, 0.92, 0.92, 0.85]}, "highest_power_factor_over_relaxation_time_1e10_W_per_m_K2_s": {"300 K": 3.8, "600 K": 9.9, "900 K": 15}, "doping_at_that_power_factor_per_cm3": {"300 K": 7e+19, "600 K": 2e+20, "900 K": 3e+20}, "seebeck_coefficient_at_that_power_factor_microvolt_per_K": {"300 K": -136, "600 K": -146, "900 K": -158}, "gap_of_these_bands_eV": 6.38}, "structure": {"cell": {"a": 4.75, "b": 7.469, "c": 7.633, "alpha": 106.83, "beta": 102.17, "gamma": 90.23}, "sites": [["Ba", "2i", 0.1691, 0.3368, 0.2783], ["As", "2i", 0.3543, 0.1872, 0.7902], ["F", "2i", 0.0882, 0.0642, 0.846], ["F", "2i", 0.1305, 0.1816, 0.5783], ["F", "2i", 0.212, 0.3956, 0.9007], ["F", "2i", 0.2851, 0.5809, 0.5994], ["F", "2i", 0.3776, 0.6884, 0.2565], ["F", "2i", 0.4258, 0.7995, 0.9905], ["F", "2i", 0.4899, 0.977, 0.6895]], "relaxed_in": "r²SCAN", "starting_structure": "a guess, made by putting other elements into another crystal's structure, and relaxing or resizing it with learned potentials"}, "ground_state": {"method": "r²SCAN", "program": "dft", "energy_above_hull_meV_per_atom": 0, "magnetic_order": "none"}, "notes_on_the_results": {"notes": ["The bands are r²SCAN's, corrected by a fit to HSE06's own levels at 40 k-points. Near the edges the fit misses a point that is left out of it by about 2 meV, on average.", "The bands have a gap of 6.38 eV, against a gap of 4.95 eV in r²SCAN with spin–orbit coupling.", "Within 0.3 eV of their bottom, the conduction bands have minima at Γ (one valley)."]}, "run_times": {"this_property": ["r²SCAN+SOC single point with band energies, 5 runs (18 atoms, 45 k-points): from 18 s (bands at 10 k-points) to 45 s (bands at 72 k-points) on 16 vCPUs (AMD EPYC), summing to 3.0 min.", "Gaussian-process model of a hybrid's correction to the bands, 3 runs: 2 to 3 s each on 4 vCPUs (AMD EPYC), summing to 8 s.", "HSE06+SOC single point with band energies, 2 runs (18 atoms, 16 k-points, light settings): 99 s (bands at 12 k-points) and 1.9 min (bands at 18 k-points) on 16 vCPUs (AMD EPYC).", "BoltzTraP2, band interpolation and Boltzmann transport (18 atoms, 8 bands, 257 irreducible k-points): 6 s on 4 vCPUs (AMD EPYC).", "BoltzTraP2, band interpolation and search for valleys (18 atoms, 8 bands, 257 irreducible k-points): 3 s on 4 vCPUs (AMD EPYC).", "Together these used 1.8 vCPU-hours."]}}